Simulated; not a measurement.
{"formula": "Sr2SnSe5", "space_group": "P2_12_12", "property": "the band gap in the modified Becke–Johnson potential, a semilocal stand-in for a hybrid", "method": {"name": "the mBJ potential, starting from the crystal as relaxed in r²SCAN+rVV10", "program": "VASP 6.6.1", "run_in": "mBJ", "in_general": "Tran and Blaha's potential (2009) is made for gaps. It is self-consistent on the ground state's structure and magnetic order, without spin–orbit coupling. In our tests against measured gaps, it erred by 0.2 eV without bias for 29 common s–p semiconductors, where r²SCAN was 0.55 too low. mBJ averaged 0.7 too low for wide-gap insulators, 0.4 for empty d shells and 1.3 for copper(I). Open d shells can be far off. VASP gives the potential and its levels, and our own scripts find the band edges.", "caveats": ["The authors of mBJ fitted its two parameters to the measured band gaps of 23 solids, and this crystal may have been among them."]}, "structure": {"cell": {"a": 12.113, "b": 16.569, "c": 8.609}, "sites": [["Sr", "4c", 0.1154, 0.1786, 0.2555], ["Sr", "4c", 0.1185, 0.1793, 0.758], ["Sr", "4c", 0.2461, 0.4305, 0.2426], ["Sr", "4c", 0.2484, 0.4292, 0.74], ["Sn", "4c", 0.0529, 0.6051, 0.5068], ["Sn", "4c", 0.09, 0.672, 0.9859], ["Se", "2a", 0, 0, 0.3462], ["Se", "2a", 0, 0, 0.8393], ["Se", "2b", 0, 0.5, 0.2789], ["Se", "2b", 0, 0.5, 0.727], ["Se", "4c", 0.0574, 0.8904, 0.5117], ["Se", "4c", 0.061, 0.8917, 0.0104], ["Se", "4c", 0.1208, 0.3255, 0.9954], ["Se", "4c", 0.1314, 0.3186, 0.4949], ["Se", "4c", 0.1267, 0.736, 0.7183], ["Se", "4c", 0.1317, 0.7488, 0.2328], ["Se", "4c", 0.2418, 0.0726, 0.5133], ["Se", "4c", 0.2462, 0.5697, 0.9875]], "relaxed_in": "r²SCAN+rVV10", "starting_structure": "a measured one from the Crystallography Open Database"}, "values": {"band_gap_in_mBJ_in_eV": 1.52, "excess_of_the_least_direct_gap_over_the_band_gap_in_mBJ_in_eV": 0.05}, "notes_on_the_results": {"notes": ["Band gap in mBJ, by VASP, on the structure that r²SCAN+rVV10 gave: 1.52 eV, indirect, from the zone-boundary point k = (0, 0, 0.5) to Γ. The least direct gap is 1.57 eV, at Γ. Here k is in the reciprocal axes of the conventional cell.", "The potential's strength c, which follows from the cell's mean of |∇ρ|/ρ, is 1.24. Becke and Johnson's own potential has c = 1.", "Band gap in r²SCAN+rVV10 itself, by our DFT code in the ground state: 1.29 eV, indirect, from the zone-boundary point k = (0, 0, 0.5) to Γ."]}, "run_times": {"this_calculation": ["VASP, mBJ ground state and band-edge search (64 atoms, 8 k-points): 61 min on 60 vCPUs (AMD EPYC)."]}}